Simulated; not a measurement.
{"formula": "Cu2CdGeSe2S2", "space_group": "C2", "property": "large polarons", "method": {"name": "r²SCAN, by Fröhlich's model and Feynman's solution of it, from the band masses, the Born charges and the vibrations at Γ", "program": "dft", "known_error": "In our tests on six simple semiconductors and halides, the electrons' coupling lay within 20% of the value that follows from measurements in five (listed by Devreese, arXiv:cond-mat/0004497) and was half of it in CuCl (whose measured phonon we took from memory), and holes, edges of d or f bands and compounds of Pb, Bi or Po weren't tested."}, "notes": ["Spin–orbit coupling is left out. Where an edge is made of the levels of Se, other than s levels, it can change that carrier's mass severalfold, and the other values change with the mass.", "Masses are in electron masses, at the polar phonons' energy from each band edge, and α is the Fröhlich coupling. The model leaves out short-range forces, which can trap a carrier whatever its α.", "The remaining notes are on the crystal's structure and ground state.", "r²SCAN puts Cu's and Ag's filled d levels too high, so such a compound's gap is typically 0.6 to 1.1 eV too narrow, and can close."], "caution": "Some of these results are doubtful; see the notes after them.", "structure": {"cell": {"a": 12.092, "b": 5.626, "c": 5.64, "beta": 117.02}, "sites": [["Cu", "4c", 0.2505, 0, 0.2798], ["Cd", "2a", 0, 0.4955, 0], ["Ge", "2b", 0, 0.015, 0.5], ["Se", "4c", 0.1381, 0.7775, 0.8663], ["S", "4c", 0.1313, 0.2344, 0.4021]], "relaxed_in": "r²SCAN", "starting_structure": "a calculated one from the Open Quantum Materials Database"}, "values": {"electron_frohlich_coupling": 0.162, "electron_polaron_binding_meV": 4.3, "electron_polaron_mass_m_e": 0.095, "hole_frohlich_coupling": 0.44, "hole_polaron_binding_meV": 12, "hole_polaron_mass_m_e": 0.7, "mean_longitudinal_polar_phonon_meV": 27}, "ground_state": {"method": "r²SCAN", "program": "dft", "energy_above_hull_meV_per_atom": 12, "magnetic_order": "none"}, "notes_on_the_results": {"notes": ["ε∞ is 9.71 and ε₀ is 12.5, and 1/ε∞ − 1/ε₀, as a mean over directions, is 0.0232. The longitudinal polar modes that screen most lie between 12 and 45 meV. One mean stands for them only roughly.", "Electrons, at Γ: the conductivity mass is 0.093, and α uses ⟨√m⟩² = 0.088. Summed over the polar modes, α is 0.16, and with a mean phonon of 27 meV the length √(ħ/2mω) is 40.2 Å. The polaron is bound by 4.3 meV, and its mass is 0.095.", "Holes, at Γ: the conductivity mass is 0.65, and α uses ⟨√m⟩² = 0.65, over 2 bands. Summed over the polar modes, α is 0.44, and with a mean phonon of 27 meV the length √(ħ/2mω) is 14.8 Å. The polaron is bound by 11.8 meV, and its mass is 0.70. With the band's anisotropy, the coupling adds to the polaron's mass, to first order, as α = 0.50 would in a round band. By direction and band, the masses run from about 0.11 to 3.6 or more, so one mass stands for them only roughly.", "Each band within 0.12 eV of an edge is calculated out to 0.4 Å⁻¹ from it, and interpolated smoothly between the calculated directions. The conductivity mass is from the carriers' mean squared speed in those bands, by Boltzmann's weights. Their kT is set to two fifths of the phonons' energy, so that a parabolic band's current would be carried at that energy.", "For the coupling and the range of masses, a band is taken as a parabola in each direction, which understates α and the polaron's mass where it flattens further out. Where it doesn't reach the phonons' energy, the parabola is fitted where it comes nearest to that, and is rough. In the coupling, a split-off band counts by its Boltzmann factor at 300 K, or is left out if it's over 0.04 eV away and flat in some direction. A polaron's mass is the conductivity mass times the factor that Feynman's whole solution gives for the ellipsoid that best fits its band.", "With so narrow a calculated gap, ε∞ and a light band's mass can be far off, and the polarons' values with them."]}, "run_times": {"this_property": ["r²SCAN DFPT Γ-point phonons, permittivity and Born charges with their ground state (8 atoms, 240 k-points, further k-points of its own for the field's response): 2.3 min on 16 vCPUs (AMD EPYC).", "r²SCAN single point with band energies, 2 runs (8 atoms, 128 k-points): 22 s (bands at 105 k-points) and 98 s (bands at 169 k-points) on 4 vCPUs.", "Together these used 44 vCPU-minutes."]}}